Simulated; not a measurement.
{"formula": "Hf2V3Mn", "space_group": "R-3m", "property": "magnetocrystalline anisotropy and orbital moments", "method": {"name": "r²SCAN with spin–orbit coupling, in the projected form, by second variation, summed by tetrahedra, without the spins' canting", "program": "dft", "known_error": "On 20 ferromagnetic metals in our tests, given their measured structures and orders, it had the measured easy direction for 16 and the anisotropy constant within a factor of two for 10, but another order can reverse its sign. r²SCAN has no unique form for spins that can tilt. On 60 random magnets with small cells, in the DFT code but with smearing, older PAW data and coarser k-meshes, the spin–orbit part in its multicollinear form, which we trust less, differed from the projected form's by a median of 21%, and had the other sign for 6."}, "notes": ["In the calculated order, spins are opposed in all of the Mn–V pairs at 2.56 Å and in none of the V–V pairs at 2.61 Å. The real crystal's pattern can be another.", "With so heavy an element, second variation can be a third off a self-consistent result.", "The anisotropy is for 0 K, and includes the dipolar energy. We haven't tested the orbital moments against measurements.", "The remaining notes are on the crystal's structure and ground state.", "r²SCAN can give a metal moments that are too large, or that the real one lacks, and can choose the wrong order."], "structure": {"cell": {"a": 5.21, "c": 12.416}, "sites": [["Hf", "6c", 0, 0, 0.3748], ["V", "9d", 0.5, 0, 0.5], ["Mn", "3a", 0, 0, 0]], "relaxed_in": "r²SCAN", "starting_structure": "a calculated one from the Alexandria database"}, "values": {"anisotropy_constant_MJ_per_m3": -9.37, "anisotropy_energy_meV_per_magnetic_atom": -1.4, "easy_plane_at_right_angles_to": "c", "direction_is_clear_of_the_k_point_error": true, "spin_magnetisation_T": 0.19, "orbital_moments_μB": {"spins along c": {"Hf": 0.0, "V": -0.028, "Mn": -0.017}, "spins along a": {"Hf": 0.012, "V": -0.061, "Mn": -0.002}}}, "ground_state": {"method": "r²SCAN", "program": "dft", "energy_above_hull_meV_per_atom": null, "magnetic_order": "ferrimagnetic"}, "notes_on_the_results": {"notes": ["Spin–orbit coupling is added to the collinear state by second variation. In r²SCAN the spin moments within atomic spheres are Hf 0.10, V 1.01, Mn −2.54 μB. The magnetic atoms are taken to be those of V and Mn.", "The spins lie in the plane at right angles to c. Along c they cost 1.42 meV per magnetic atom more, so K = −9.37 MJ/m³, to within about 0.37 from the k-points and how they are summed.", "In meV per magnetic atom, the energy along a less that along c is made of −1.29 from spin–orbit coupling in second variation with smearing, −0.11 from removing the smearing and −0.02 from the dipolar fields between the atoms (without a sample's shape). Half the change in each element's spin–orbit energy is Hf −1.15, V +0.09, Mn −0.08. That splits what two elements cause together equally between them, and would add up to the first part if second order were exact.", "Orbital moments are means over a site's atoms, projected on orthogonalised (Löwdin) atomic orbitals, in second variation, and positive where parallel to the atom's spin.", "The anisotropy field 2|K|/M would be 122.0 T, but no field, magnetic hardness or energy product is given as a value where μ₀M is under 0.2 T.", "The dipolar part is summed over the spin density of the run without spin–orbit coupling. It leaves out each atom's field on itself, taking an atom to be all the points that lie nearest to it.", "In its projected form, r²SCAN sees the spin density only along the direction that is being tested, so a tilt of the spins away from that direction has no exchange field. Symmetry lets the spins cant when they lie along some of these directions. The projected form leaves out the energy of that canting, which can exceed the whole anisotropy, and reverse its sign.", "The finest k-mesh has 3,456 points. The directions' energies are summed on it by tetrahedra, which have no smearing but converge more slowly with the k-mesh. The density, the spin and orbital moments and the elements' shares have a Gaussian smearing of 0.1 eV. The PAW data and the cutoff, of 528 eV, are the defaults of the DFT code.", "The remaining notes are on the crystal's structure and ground state.", "The energy above the hull isn't given."]}, "run_times": {"this_property": ["r²SCAN single point (6 atoms, 432 k-points, spin-polarised): 18 s on 4 vCPUs (Intel Xeon).", "NumPy and SciPy, dipolar sum over the spin density: 4 s on 4 vCPUs (Intel Xeon).", "r²SCAN single point with force-theorem magnetic anisotropy, continued from the converged state (6 atoms, 432 k-points, 3,456-point k-mesh for the non-self-consistent bands, spin-polarised): 2.4 min on 4 vCPUs (Intel Xeon).", "Together these used 11 vCPU-minutes."]}}